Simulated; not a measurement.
{"step": "CH3C(CH2)N* → CH2C(CH2)N* + H*", "face": "η₂-CuAl(001)", "about": "Part of a network of reactions for the thermal atomic layer deposition of CuAl on itself. The slab was cut from the crystal at rev-vdW-DF2's lattice (a = 12.064, b = 4.085, c = 6.914 Å), and is 11.3 Å thick, with its lowest 70% of atoms held and Al and Cu outermost. That cell is monoclinic, with β = 124.9°. In rev-vdW-DF2 it had the lowest surface energy of 43 endings of 6 low-index faces that aren't polar, each in its smallest cell, at chemical potentials midway between those of the film's equilibria with its two neighbouring solids. In rev-vdW-DF2's tests of this slab with Cl, CO and an adatom, a finer k-mesh than the energies' moved an energy of adsorption by up to 0.02 eV (1.6%), a wider cell (where the site was the same) by 0.01 eV (1.1%), and more held layers by 0.05 eV (3.6%), where the percentages are of those energies' mean size. The film is taken to be this form of the crystal, though it may grow in another, or be amorphous.", "method": "Plane-wave PAW DFT in our DFT code. rev-vdW-DF2 made the structures and vibrations, from starts that learned potentials proposed, and r²SCAN+rVV10, optB88-vdW and RPBE are single points on those structures. optB88-vdW is close kin to rev-vdW-DF2, so their agreement shows little, and RPBE has no dispersion, so it binds large fragments too weakly. A star marks what is adsorbed. Each fragment is alone in its cell on a clean face, where a film that grows is crowded and rough. Energies are electronic, with no zero-point energy unless they say so. The slab is Al60Cu55, with its lowest 80 atoms held, in a cell of 1.23 nm² by 27.5 Å, with a dipole correction. Its k-mesh is 2×2 shifted for structures and 3×3 shifted for energies, which are extrapolated from a Gaussian smearing of 0.2 eV. Each energy had a search for lower electronic states. rev-vdW-DF2's also tested for a magnet, and the other methods have spin only where it found one. Wavenumbers are with the slab held still, so by the reduced mass the stretch of a bond to one of its atoms is too low, by up to about half where that atom is much the lighter. Reactants and products are each at their lowest found, and apart, from runs that aren't among those timed here. Atoms count as bonded within 1.22 times the sum of their covalent radii plus 0.1 Å, and hollows of different stacking aren't told apart.", "search": "The learned potential PET-MAD began 18 scans and 40 guesses with the bonds half made, and refined the lowest, which it also tried at 24 other places. Another learned potential climbed from 32 copies of the lowest tops. DFT tried 3 of the lowest paths, and a lower one may exist. Moves between sites and conformers are taken to be faster than the step. One calculator jumped between all these structures, which is the likely cause of any warning on its trajectory's energy.", "known_errors": ["Against 15 barriers of small molecules on Ru, Rh, Ir and NiAl, derived from measurements (three are those of functionals that match molecular beams, one of them RPBE), the mean absolute error was 0.41 eV (46% of the mean size) in rev-vdW-DF2, 0.50 (55%) in r²SCAN+rVV10, 0.35 (39%) in optB88-vdW and 0.16 (18%) in RPBE. On average rev-vdW-DF2 put the 7 from the gas 0.56 eV (77%) too low, the 5 splittings on the surface 0.29 eV (31%) too low and the 3 recombinations 0.28 eV (22%) too high. In rev-vdW-DF2, 29 differences between them of over 0.2 eV (0.87 on average) were 58% off, and 86% had the right sign. So rev-vdW-DF2 missed our pass mark (0.2 eV and 25%, with differences under 50% off and 85% right in sign). RPBE met it. Trends between faces are barely tested. No measured case had a halogen, a precursor or a large ligand, or was on Mo or a silicide.", "A random 162 steps were searched again on PET-MAD alone, about three times as hard and from another seed. In rev-vdW-DF2 its top was over 0.1 eV lower (about 14% of a typical barrier) in 24, and that much higher in 11. Only 10 of the lower ones were converged saddles that lead to the products, and those were at most 0.5 eV lower.", "As a test of the program alone, VASP made r²SCAN+rVV10 single points on the same structures for 1099 steps of smaller fragments without spin. Its barriers differed from our DFT code's by a mean 0.004 eV (0.6% of their mean size), and by at most 0.03."], "outcome": "The top is a saddle that was converged on DFT's forces, with a negative curvature along its mode. DFT relaxations from its two sides gave the structures before and after it. Those could stop at 0.05 eV/Å, so either may be a shelf and no true minimum.", "top_above_the_reactants_eV": {"rev-vdW-DF2": 1.11, "r²SCAN+rVV10": 1.2, "optB88-vdW": 1.11, "RPBE": 1.23, "range": "0.12 eV, 10% of their mean size (0.09 eV without RPBE)"}, "reaction_energy_eV": {"rev-vdW-DF2": 0.2, "r²SCAN+rVV10": 0.16, "optB88-vdW": 0.15, "RPBE": 0.36, "range": "0.21 eV, 97% of their mean size (0.05 eV without RPBE)", "signs": "agree"}, "rates": {"about": "By transition-state theory, at kT/h over the highest in free energy of the top and the two sides, with no tunnelling, diffusion or count of equivalent paths. Where two fragments meet, a constant is per site, and is to be multiplied by both coverages. The adsorbate's atoms vibrate harmonically on a rigid slab, with imaginary modes and those under 50 cm⁻¹ raised to that, which understates the entropy of what is loosely bound.", "°C": [200, 300, 400], "forward": {"rev-vdW-DF2_zero_point_change_to_the_top_eV": -0.17, "rev-vdW-DF2_prefactor_over_the_top_at_300_°C_per_s": "1.7e+12", "log10_rate_constant_per_s": {"rev-vdW-DF2": [2.1, 3.9, 5.2], "r²SCAN+rVV10": [1.1, 3.1, 4.5], "optB88-vdW": [2.1, 3.9, 5.2], "RPBE": [0.8, 2.9, 4.3], "range": [1.3, 1.0, 0.9], "range_without_RPBE": [1.0, 0.8, 0.7]}}, "backward": {"rev-vdW-DF2_zero_point_change_to_the_top_eV": -0.05, "rev-vdW-DF2_prefactor_over_the_top_at_300_°C_per_s": "8.2e+12", "log10_rate_constant_per_s": {"rev-vdW-DF2": [3.6, 5.3, 6.5], "r²SCAN+rVV10": [2.2, 4.1, 5.4], "optB88-vdW": [3.1, 4.9, 6.1], "RPBE": [4.1, 5.7, 6.8], "range": [1.9, 1.6, 1.4], "range_without_RPBE": [1.4, 1.2, 1.1]}}}, "in_rev-vdW-DF2": {"apart": {"CH3C(CH2)N*": "C to 1 Al; N to 2 Al", "CH2C(CH2)N*": "C to 1 Al (×2); N to 1 Al and 1 Cu", "H*": "H to 1 Al"}, "along_the_path": {"before": {"eV_against_the_top_on_the_structures_mesh": -1.15, "parting_C5–H7_Å": 1.11, "bonded": "C to 1 Al; N to 2 Al"}, "top": {"eV_against_the_top_on_the_structures_mesh": 0.0, "parting_C5–H7_Å": 2.03, "bonded": "C to 1 Al; H to 1 Cu; N to 2 Al"}, "after": {"eV_against_the_top_on_the_structures_mesh": -0.02, "parting_C5–H7_Å": 2.44, "bonded": "C to 1 Al; H to 1 Al and 1 Cu; N to 2 Al"}}, "at_the_top": {"bonds_to_the_slab_Å": {"C1–Al(s)": [2.07], "H7–Cu(s)": [1.6], "N9–Al(s)": [1.9, 1.94]}, "own_bonds_Å": {"C1–H2": 1.1, "C1–H3": 1.1, "C1–C4": 1.48, "C4–C5": 1.38, "C5–H6": 1.09, "C5–H8": 1.09, "C4–N9": 1.38}, "bader_charge_e": -2.24, "bader_charges_e": {"C1": -0.58, "H2": 0.01, "H3": -0.0, "C4": 0.43, "C5": -0.1, "H6": 0.01, "H7": -0.31, "H8": 0.03, "N9": -1.72}, "work_function_eV": {"clean": 4.09, "with_it": 4.23}, "d_band_centre_of_the_bonded_atoms_when_clean_eV": -3.45, "largest_move_of_a_slab_atom_Å": 0.58, "wavenumbers_cm-1": "192i 131 181 270 293 354 391 468 594 652 681 695 716 759 896 969 1003 1038 1257 1273 1381 1410 1499 2935 3007 3042 3138", "structure_Å": "C1 0.00 0.00 2.12; H2 0.23 -0.70 2.94; H3 0.84 0.71 2.00; C4 -1.30 0.68 2.27; C5 -2.28 0.12 3.07; H6 -3.24 0.63 3.21; H7 -2.96 -0.62 1.31; H8 -2.08 -0.73 3.72; N9 -1.64 1.68 1.39; Al(s) -0.07 -0.97 0.29; Cu(s) -2.61 -1.25 -0.12; Al(s) -0.46 2.53 0.18; Al(s) -3.22 1.19 0.38"}}, "run_times": ["a search for a fragment's poses with the learned potential PET-MAD (124 atoms): 860 s on 16 vCPUs (Intel Xeon).", "a search for a step's saddles with the learned potential PET-MAD (124 atoms): 1,187 s on 16 vCPUs (Intel Xeon).", "rev-vdW-DF2 search for a saddle and its ends in our DFT code, with the learned potential PET-MAD choosing the steps, 2 runs (124 atoms): 485 to 2,312 s each on 16 vCPUs (AMD EPYC, Intel Xeon).", "rev-vdW-DF2 relaxation of a slab in our DFT code (115 atoms): 109 s on 16 vCPUs (Intel Xeon).", "rev-vdW-DF2 single point on a slab in our DFT code, with a search for lower electronic states, 3 runs (115 to 124 atoms): 61 to 1,516 s each on 16 vCPUs (Intel Xeon).", "r²SCAN+rVV10 single point on a slab in our DFT code, with a search for lower electronic states, 2 runs (115 to 124 atoms): 171 to 318 s each on 16 vCPUs (AMD EPYC, Intel Xeon).", "optB88-vdW single point on a slab in our DFT code, with a search for lower electronic states, 2 runs (115 to 124 atoms): 67 to 266 s each on 16 vCPUs (AMD EPYC, Intel Xeon).", "RPBE single point on a slab in our DFT code, with a search for lower electronic states, 2 runs (115 to 124 atoms): 43 to 192 s each on 16 vCPUs (AMD EPYC, Intel Xeon).", "searches for saddles and their ends with a learned potential, and not DFT (124 atoms): 22 s on one shared H100.", "rev-vdW-DF2 force constants of an adsorbate by finite differences in our DFT code, 2 runs (124 atoms): 452 to 907 s each on 16 vCPUs (AMD EPYC)."]}